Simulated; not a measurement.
{"formula": "ZnSnBr4", "space_group": "C2/c", "property": "orbital make-up of the electronic states", "method": {"name": "r²SCAN+rVV10, with Löwdin's projections of the states", "program": "our DFT code", "known_error": "In our tests on 61 crystals, our DFT code and VASP agreed within 0.05 eV on a centre and 1 point on a share nine times in ten, but another choice of orbitals often changes a share by 10 to 60% of itself, and typically moves a centre by 0.1 eV, or by 0.3 for an early metal's d and 0.7 for a metal's p."}, "notes": ["Our DFT code projects the states on free atoms' orbitals, made orthogonal by Löwdin's method, and our own script averages over energy, so counts and shares are approximate.", "A shell's centre is the mean energy of the middle 80% of its filled states, over all its element's atoms, and its marks are the means around their 10% and 90% points. Its count includes its share of the bonds, so a formally empty shell has one too.", "In our tests against measurement (in arXiv:1505.05245 and arXiv:2007.11150), r²SCAN put the d states of Zn and Cd 1.6 to 3.2 eV too high.", "Energies are from the valence-band top, and states are counted down to −17 eV. A shell may have gaps between its marks, so its centre is a mean and needn't be a level. Weight in a distant band can pull a mark far out, and the centre too.", "The shares of the highest filled and the lowest empty state are means over any states that are degenerate with them. Those within 0.3 eV can differ, since a flatter band nearby can outweigh that state.", "The rest of the states lies in shells that aren't named, such as most elements' outer s, or in no orbital, as between the atoms. Most metals' empty p shells aren't projected on, so their neighbours' counts and shares take in part of that weight.", "These states are calculated without spin–orbit coupling, which would split Br 4p and Sn 5p.", "The remaining notes are on the crystal's structure and ground state.", "The gap of a halide in r²SCAN+rVV10 is typically 25 to 35% too narrow, by our tests."], "structure": {"cell": {"a": 7.78, "b": 19.958, "c": 6.215, "beta": 128}, "sites": [["Zn", "4e", 0, 0.1288, 0.25], ["Sn", "4e", 0, 0.5906, 0.25], ["Br", "8f", 0.214, 0.0624, 0.6584], ["Br", "8f", 0.2399, 0.3062, 0.7548]], "relaxed_in": "r²SCAN+rVV10", "starting_structure": "a calculated one from the Alexandria database"}, "values": {"filled_shells": {"Zn 3d": {"electrons_per_atom": 10.0, "centre_eV": -6.13, "lower_mark_eV": -6.4, "upper_mark_eV": -5.5}, "Sn 5s": {"electrons_per_atom": 1.9, "centre_eV": -4.92, "lower_mark_eV": -7.4, "upper_mark_eV": -0.3}, "Sn 5p": {"electrons_per_atom": 1.4, "centre_eV": null, "lower_mark_eV": null, "upper_mark_eV": -1.3}, "Br 4p": {"electrons_per_atom": 5.5, "centre_eV": -2.08, "lower_mark_eV": -4.4, "upper_mark_eV": -0.7}}, "shares_within_0.3_eV_of_the_valence_band_top_percent": {"Br 4p": 72, "Sn 5s": 21, "Sn 5p": 4, "Zn 3d": 1, "the rest": 2}, "shares_within_0.3_eV_of_the_conduction_band_bottom_percent": {"Sn 5p": 64, "Br 4p": 17, "the rest": 19}, "shares_of_the_highest_filled_state_percent": {"Br 4p": 73, "Sn 5s": 22, "Sn 5p": 3, "Zn 3d": 1, "the rest": 1}, "shares_of_the_lowest_empty_state_percent": {"Sn 5p": 74, "Br 4p": 16, "the rest": 11}}, "ground_state": {"method": "r²SCAN+rVV10", "program": "our DFT code", "energy_above_hull_meV_per_atom": 63, "magnetic_order": "none"}, "notes_on_the_results": {"notes": ["Part of Sn 5p lies far down, among the s bands, which pull its lower mark down to −14.0 eV, and can pull its centre too, which comes out at −3.96 eV, so neither is given as a value."]}, "run_times": {"this_property": ["Our DFT code, r²SCAN+rVV10 single point with density of states (12 atoms, 5×5×5 k-mesh, 10×10×10 k-mesh for the density of states): 79 s on 16 vCPUs (Intel Xeon)."]}}